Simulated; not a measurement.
{"formula": "CaLaInAl", "space_group": "F-43m", "property": "optical response and colour of a metal", "method": {"name": "r²SCAN", "program": "dft", "known_error": "In our tests on 21 metals, its reflectance near 633 nm missed the measured one by 4 percentage points in the median, but by 19 to 28 in copper, TiN and AuAl₂, and in an earlier test by 38 in VN."}, "notes": ["The spectrum is that of independent particles, without local fields or spin–orbit coupling. The free electrons' damping isn't calculated, but taken as 0.1 eV. The transitions between bands are smeared by 0.1 eV, and their lifetimes, which would smooth peaks and dips, are left out.", "A reflectance is a flat surface's at normal incidence, and the colour is that of its mirror reflection in daylight. They and ε are means over polarisations. The film is free-standing and has that mean ε, and the sunlight is AM1.5G. The sphere is far smaller than the wavelength, and a value for a range is a mean over photon energy.", "r²SCAN misplaces the f levels of La, so the transitions from or to them are unreliable.", "The lowest plasmon is taken as the first energy at which ε₁ rises through zero with an ε₂ under 2, or under 5 if that zero is sharp. The strongest peak of energy loss can lie far higher. Over 8 eV ε₁ often grazes zero, so the plasmon can be many eV wide, and another zero could have counted. Its energy hasn't been tested against measurement."], "structure": {"cell": {"a": 7.681}, "sites": [["Ca", "4a", 0, 0, 0], ["La", "4b", 0.5, 0.5, 0.5], ["In", "4c", 0.25, 0.25, 0.25], ["Al", "4d", 0.75, 0.75, 0.75]], "relaxed_in": "r²SCAN", "starting_structure": "a calculated one from the Alexandria database"}, "values": {"unscreened_plasma_energy_of_free_electrons_eV": 4.52, "lowest_plasmon_eV": 11.84, "interband_onset_eV": null, "reflectance_percent": {"450 nm": 69, "550 nm": 69, "633 nm": 62, "650 nm": 61}, "permittivity_at_633_nm": {"ε1": -2.3, "ε2": 31}, "interband_ε2": {"0.5 eV": 7.4, "0.75 eV": 16, "1 eV": 18, "1.25 eV": 24, "1.5 eV": 24, "2 eV": 31, "3 eV": 6.6, "5 eV": 4.4}, "plasmonic_quality_−ε1/ε2_at_633_nm": 0.07, "colour_CIELAB": {"L*": 86, "a*": -4, "b*": -1, "C*": 4}, "sunlight_absorbed_by_an_opaque_piece_percent": 39, "daylight_through_a_10_nm_film_percent": 16, "absorption_of_a_small_sphere_in_water_um2_per_um3": {"400 to 700 nm": 15, "700 to 1350 nm": 5.1}, "mean_interband_ε2_from_800_to_2500_nm": 19}, "ground_state": {"method": "r²SCAN", "program": "dft", "energy_above_hull_meV_per_atom": 114, "magnetic_order": "none"}, "notes_on_the_results": {"notes": ["The mean ε₁ first rises through zero at 0.94 eV, but with an ε₂ of 20 that is too damped to count as a plasmon. The lowest zero that is sharp, or has little loss, is the plasmon at 11.84 eV.", "Up to 8 eV, the mean ε₂ of the transitions between bands has local peaks of 31 at 1.9 eV and 6.1 at 5.7 eV. It is already over 1 at 0.3 eV, the lowest energy that is looked at, so no onset is given. A clear window, in which it stays under 1 just above the plasmon, is looked for only where the plasmon lies under 5 eV.", "Between 0.5 and 5 eV, a small sphere of it in water absorbs with its most prominent peak at 4.60 eV, where its cross-section for each volume is 113 μm² per μm³ and ε is −2.4 + 4.0i. The sphere's plasmon needs ε₁ near −3.5 and a small ε₂."]}, "run_times": {"this_property": ["r²SCAN single point with independent-particle optics (4 atoms, 8×8×8 k-mesh, 69 bands, k·p interpolation between the k-points): 23 s on 4 vCPUs (AMD EPYC)."]}}